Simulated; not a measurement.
{"formula": "Rb2AmTe3O12", "space_group": "R-3m", "property": "refractive index and optical absorption", "method": {"name": "r²SCAN by independent particles, moved to HSE06's gap, without excitons, local fields, phonons or spin–orbit coupling", "program": "dft", "known_error": "In our test on PbTe, whose gap spin–orbit coupling nearly closes, this method falsely made it a solar cell of 28% efficiency."}, "notes": ["Spin–orbit coupling, which is left out, splits a partly filled f shell, and may change the gap and this spectrum markedly.", "The onsets share the error of HSE06's gap. We have no test on such magnets, and in our tests on four magnetic dioxides of actinides HSE06 missed the measured gap by 0.3 eV on average.", "The remaining notes are on the crystal's structure and ground state.", "Nearly all the compounds of Am from which the hull is built are copies of like elements' compounds, so a missing competing phase is likelier than usual.", "A partly filled 5f shell has several states in r²SCAN, and a calculation can end in one that is up to 0.1 eV per atom above the lowest, with another gap and another ranking of the magnetic orders. In our tests against measurement, r²SCAN bound trivalent americium too weakly, by about 0.8 eV for each Am atom, and tetravalent by 0.4. So it can make americium divalent where it really isn't.", "r²SCAN puts the filled 5f levels of americium too high and the empty ones too low, so the real gap may be much wider than r²SCAN's, as it was by 1.5 to 2 eV in our tests of three dioxides.", "With spin–orbit coupling a gap in r²SCAN is usually too narrow, so it needn't be nearer the real one than the gap without.", "r²SCAN can choose the wrong magnetic order, or give one to a crystal that really has none."], "caution": "Some of these results are doubtful; see the notes after them.", "values": {"refractive_index_at_long_wavelengths": 1.83, "electronic_permittivity": 3.35, "refractive_index_at_589_nm": 1.87, "refractive_index_at_589_nm_by_polarisation": {"across c": 1.84, "along c": 1.94}, "birefringence_at_long_wavelengths": 0.083, "birefringence_at_589_nm": 0.106, "abbe_number": 24, "onset_of_direct_absorption_at_1_per_μm_eV": 3.26, "onset_above_band_gap_eV": 0.07, "onset_of_direct_absorption_at_10_per_μm_eV": 4.51, "direct_absorption_at_589_nm_per_μm": 0, "efficiency_of_an_ideal_solar_cell_0.5_μm_thick_by_direct_absorption_percent": 2.2}, "structure": {"cell": {"a": 7.255, "c": 19.089}, "sites": [["Rb", "6c", 0, 0, 0.3846], ["Am", "3a", 0, 0, 0], ["Te", "9d", 0.5, 0, 0.5], ["O", "18h", 0.1318, 0.8682, 0.1848], ["O", "18h", 0.1378, 0.8622, 0.93]], "relaxed_in": "r²SCAN", "starting_structure": "a guess, made by putting other elements into another crystal's structure, with its cell estimated from like compounds, by learned potentials and a fit to DFT's volumes"}, "ground_state": {"method": "r²SCAN", "program": "dft", "energy_above_hull_meV_per_atom": 0, "magnetic_order": "antiferromagnetic"}, "notes_on_the_results": {"notes": ["Spin–orbit coupling takes much of r²SCAN's gap, so this spectrum, which lacks it, may be far from the real one.", "Every transition is moved up by 1.99 eV, which makes the least direct gap 3.22 eV, as in HSE06. The band gap in HSE06 is 3.20 eV, and without phonons nothing is absorbed between the two.", "The transition across r²SCAN's least direct gap is forbidden or nearly so: its Kane energy 2|p|²/m is under 0.01 eV. No transition at that point up to 3.0 eV higher has a mean Kane energy of 1 eV.", "Some polarisation reaches 1 per μm at 3.24 eV, and at 3.35 eV all of them do, a spread of 0.11 eV. By axis, it is first reached at 3.33 eV across c and 3.24 eV along c.", "Up to 10 eV, the mean ε₂, smoothed by 0.1 eV, has 5 peaks, of which the lowest in energy and the most prominent are 0.32 at 3.4 eV, 1.6 at 5.2 eV, 2.1 at 7.0 eV and 1.8 at 9.4 eV.", "Sunlight (AM1.5G) offers 1.1 mA/cm² above the band gap of 3.20 eV, of which a film 500 nm thick on a mirror, with no reflection at its front, absorbs 0.8. With only the radiative loss of a perfect absorber with that gap, a film's efficiency would be 2.2%. That is as uncertain as the absorption near the edge.", "The shift exceeds the gap that it corrects, so the strength of the absorption near the edge is uncertain. Where that absorption is strong, the index is uncertain too, even at long wavelengths. In a magnet one shift for all transitions is crude, and those within an ion's own shell, which colour many such crystals, are missing. With Am, spin–orbit coupling could lower the edge by anything from almost nothing to about 1.2 eV, and no value from this spectrum is corrected for that. If p, d or f levels of Am and Te form a band edge, spin–orbit coupling mixes them, which can brighten a weak or forbidden transition, though not one that parity forbids, and can shrink the spread between polarisations. r²SCAN misplaces the f levels of Am, so the transitions from or to them are unreliable.", "The order of its spins splits polarisations that the given structure makes alike, so the spread of the onsets is unsure, and the birefringence may owe something to that order.", "The remaining notes are on the crystal's structure and ground state.", "The ground state's moments on americium are the spins alone, without the orbital moments that spin–orbit coupling brings. The real moments on americium, and their order, may be quite different, or they may vanish.", "The ground state's band edges weren't searched for again with spin–orbit coupling, so its gap with that may be too wide."]}, "run_times": {"this_property": ["HSE06 single point with band energies, 2 runs (36 atoms, 18 k-points, bands at 7 k-points, spin-polarised): 10 to 14 min each on 32 vCPUs (Intel Xeon).", "PBEsol+U single point, 2 runs (36 atoms, 4 k-points, spin-polarised): 37 to 46 s each on 4 vCPUs (Intel Xeon).", "PBEsol+U search for the lowest filling of the orbitals (36 atoms, 4 k-points, spin-polarised, light settings): 2.8 min on 4 vCPUs (Intel Xeon).", "r²SCAN single point with independent-particle optics, 2 runs (36 atoms, 100 k-points, spin-polarised): 85 s (1 k-point for the optics, 72 empty bands) and 2.2 h (143 empty bands, k·p interpolation between the k-points) on 16 vCPUs (Intel Xeon).", "Together these used 49 vCPU-hours."]}}